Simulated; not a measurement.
{"formula": "Ba5Pt2O9(O2)", "space_group": "C2/c", "property": "refractive index and optical absorption", "method": {"name": "r²SCAN by independent particles, moved to HSE06's gap, without excitons, local fields, phonons or spin–orbit coupling", "program": "dft", "known_error": "Our tests don't cover a spectrum that fails its checks."}, "notes": ["The remaining notes are on the crystal's structure and ground state.", "r²SCAN can choose the wrong magnetic order, or give one to a crystal that really has none."], "caution": "Some of these results are doubtful; see the notes after them.", "structure": {"cell": {"a": 5.983, "b": 10.27, "c": 18.294, "beta": 90.39}, "sites": [["Ba", "4e", 0, 0.1676, 0.25], ["Ba", "8f", 0.0026, 0.5019, 0.1367], ["Ba", "8f", 0.0022, 0.1668, 0.4845], ["Pt", "8f", 0.0051, 0.1652, 0.6743], ["O", "4e", 0, 0.6867, 0.25], ["O", "8f", 0.0033, 0.0059, 0.6193], ["O", "8f", 0.1068, 0.4645, 0.4994], ["O", "8f", 0.223, 0.0942, 0.7527], ["O", "8f", 0.2241, 0.2431, 0.891], ["O", "8f", 0.2401, 0.2472, 0.6198]], "relaxed_in": "r²SCAN", "starting_structure": "a guess, made by putting other elements into another crystal's structure, and relaxing or resizing it with learned potentials"}, "values": {"refractive_index_at_589_nm": null, "onset_of_direct_absorption_at_1_per_μm_eV": null}, "ground_state": {"method": "r²SCAN", "program": "dft", "energy_above_hull_meV_per_atom": 3, "magnetic_order": "antiferromagnetic", "kind_of_order_is_decided_in_this_method": false}, "notes_on_the_results": {"notes": ["The unshifted direct gap is under 0.15 eV. The dipoles grow as one over that gap, and a shift doesn't shrink them, so the absorption near the edge can be far too high. So none of the figures in these notes is given as a value.", "Optical spectrum by independent particles, in the DFT code with r²SCAN, without excitons, local fields, phonons or spin–orbit coupling. Every transition is moved up by 0.96 eV, which makes the least direct gap 1.09 eV, as in HSE06. That is also its band gap, to within 0.02 eV.", "The transition across r²SCAN's least direct gap is weak: its Kane energy 2|p|²/m is 0.01 eV, as a mean over polarisations. That is summed over the 2 transitions within about 0.03 eV of the lowest. No transition at that point up to 3.0 eV higher has a mean Kane energy of 1 eV. But absorption is strong just above that gap, from transitions at other k-points, so this one doesn't describe the edge, which is given no Kane energy.", "Averaged over polarisations, absorption reaches 1 per μm (10⁴ cm⁻¹) at 1.09 eV, which is 0.02 eV above the band gap of 1.07 eV, and 10 per μm at 1.10 eV. At 589 nm (2.10 eV) it is 5.9 per μm.", "The polarisations' onsets lie close together: their spread, from where one reaches 1 per μm to where all do, is 0.01 eV.", "Up to 8 eV, the mean ε₂, smoothed by 0.1 eV, has 6 peaks, of which the lowest in energy and the most prominent are 16 at 1.3 eV, 1.6 at 4.4 eV, 5.8 at 6.4 eV and 8.8 at 7.3 eV.", "With the ions held, the mean permittivity is 8.74 in the static limit, for a long-wave index of 2.96 and a birefringence of 0.845. At 589 nm the mean refractive index is 1.55 (0.43 at 22° from c, 1.83 along b and 2.00 at 23° from a), with a birefringence of 1.576. That photon's energy lies above the direct gap, so the index there is the real part of a complex one, and can change fast with the wavelength. The mean index rises by 0.7796 from 656 to 486 nm, for an Abbe number of 0.7, which doesn't count, since the crystal absorbs at or near those wavelengths.", "Sunlight (AM1.5G) offers 44.8 mA/cm² above the band gap of 1.07 eV, of which a film 500 nm thick on a mirror, with no reflection at its front, absorbs 44.2. With only the radiative loss of a perfect absorber with that gap, the film's efficiency would be 31.8%.", "The shift exceeds the gap that it corrects, so the strength of the absorption near the edge is uncertain. In a magnet one shift for all transitions is crude, and those within an ion's own shell, which colour many such crystals, are missing. If p, d or f levels of Pt form a band edge, spin–orbit coupling mixes them, which can brighten a weak or forbidden transition, though not one that parity forbids.", "HSE06 can hold up moments and open a false gap in a compound of a 4d or 5d metal that is really a metal, as many ruthenates and molybdates are.", "The remaining notes are on the crystal's structure and ground state.", "The magnetic order is undecided, since the lowest states are too close to rank with confidence.", "The ground state's band edges weren't searched for again with spin–orbit coupling, so its gap with that may be too wide.", "In r²SCAN, a gap as narrow as this crystal's is often half the real one, or less.", "The moments vanish in a run with spin–orbit coupling, so the magnetic order that is given may exist only without it."]}, "run_times": {"this_property": ["HSE06 single point with band energies (72 atoms, 6 k-points, bands at 3 k-points, spin-polarised): 2.0 min on 32 vCPUs (AMD EPYC).", "r²SCAN single point with independent-particle optics (72 atoms, 96 k-points, 674 bands, k·p interpolation between the k-points, spin-polarised): 13 min on 16 vCPUs (AMD EPYC).", "r²SCAN single point with independent-particle optics (72 atoms, 96 k-points, 1 k-point for the optics, 223 empty bands, spin-polarised): 41 min on 16 vCPUs (AMD EPYC).", "Together these used 16 vCPU-hours."]}}